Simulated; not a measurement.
{"formula": "HfSe", "space_group": "P6_3/mmc", "property": "orbital make-up of the electronic states", "method": {"name": "r²SCAN, with Löwdin's projections of the states", "program": "our DFT code", "known_error": "In our tests on 61 crystals, our DFT code and VASP agreed within 0.05 eV on a centre and 1 point on a share nine times in ten, but another choice of orbitals often changes a share by 10 to 60% of itself, and typically moves a centre by 0.1 eV, or by 0.3 for an early metal's d and 0.7 for a metal's p."}, "notes": ["Our DFT code projects the states on free atoms' orbitals, made orthogonal by Löwdin's method, and our own script averages over energy, so counts and shares are approximate.", "A shell's centre is the mean energy of the middle 80% of its filled states, over all its element's atoms, and its marks are the means around their 10% and 90% points. Its count includes its share of the bonds, so a formally empty shell has one too.", "Energies are from the Fermi level, and states are counted down to −17 eV. A shell may have gaps between its marks, so its centre is a mean and needn't be a level. Weight in a distant band can pull a mark far out, and the centre too.", "Densities of states are of both spins, and are converged to about 5%, except beside narrow peaks and in dips. Those at the Fermi level are averaged over about 0.1 eV, so beside a steep edge they take in its tail.", "The rest of the states lies in shells that aren't named, such as most elements' outer s, or in no orbital, as between the atoms. Most metals' empty p shells aren't projected on, so their neighbours' counts and shares take in part of that weight.", "These states are calculated without spin–orbit coupling, which would split Hf 5d and Se 4p."], "structure": {"cell": {"a": 3.45, "c": 7.449}, "sites": [["Hf", "2a", 0, 0, 0], ["Se", "2c", "1/3", "2/3", 0.25]], "relaxed_in": "r²SCAN", "starting_structure": "a calculated one from the Open Quantum Materials Database"}, "values": {"filled_shells": {"Hf 5d": {"electrons_per_atom": 3.3, "centre_eV": -3.38, "lower_mark_eV": null, "upper_mark_eV": -0.7}, "Se 4p": {"electrons_per_atom": 4.4, "centre_eV": -5.54, "lower_mark_eV": -7.4, "upper_mark_eV": -3.4}}, "states_at_the_fermi_level_per_eV_per_atom": 0.28, "mean_states_per_eV_per_atom_in_ranges_from_the_fermi_level": {"−1.5 to 0 eV": 0.42, "−0.3 to 0 eV": 0.22, "0 to 0.3 eV": 0.33, "0 to 1.5 eV": 0.6}, "shares_at_the_fermi_level_percent": {"Hf 5d": 87, "Se 4p": 6, "the rest": 7}, "states_at_the_fermi_level_per_eV_per_atom_of_its_element": {"Hf 5d": 0.48, "Se 4p": 0.033}}, "ground_state": {"method": "r²SCAN", "program": "our DFT code", "energy_above_hull_meV_per_atom": 135, "magnetic_order": "none"}, "notes_on_the_results": {"notes": ["Part of Hf 5d lies far down, among the s bands, which pull its lower mark down to −10.1 eV, so that isn't given as a value.", "Within 1.5 eV of the Fermi level the density of states, per eV and atom and averaged over about 0.1 eV, is highest (0.85) at +1.40 eV. Within 1.5 eV of the Fermi level it is lowest (0.21) at −0.35 eV.", "The remaining notes are on the crystal's structure and ground state.", "The crystal lies 135 meV per atom above another structure of this formula, one built by analogy with a form of ZrSe, in space group P-6m2."]}, "run_times": {"this_property": ["Our DFT code, r²SCAN single point with density of states (4 atoms, 720 k-points, 4,356-point k-mesh for the density of states): 25 s on 4 vCPUs (AMD EPYC)."]}}